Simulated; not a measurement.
{"formula": "CaMn2Si4O12", "space_group": "P1", "property": "orbital make-up of the electronic states", "method": {"name": "r²SCAN+U (U = 1.7 eV on Mn), with Löwdin's projections of the states", "program": "our DFT code", "known_error": "In our tests on eleven compounds of Cr to Ni, VASP's U, which acts on other orbitals than our DFT code's, gave the d states 1 to 9 points more of the valence edge, in one made the lowest empty state another band's, and moved the d states' centre up by up to 0.4 eV and the anion's p down by up to 0.6 in the five where those were compared, while another choice of orbitals often changes a share by 10 to 60% of itself."}, "notes": ["Our DFT code projects the states on free atoms' orbitals, made orthogonal by Löwdin's method, and our own script averages over energy, so counts and shares are approximate.", "A shell's centre is the mean energy of the middle 80% of its filled states, over all its element's atoms, and its marks are the means around their 10% and 90% points. Its count includes its share of the bonds, so a formally empty shell has one too.", "What a shell has below the lowest energy that is counted, as in the 2s bands of N, O and F, is left out, so its count can be short.", "Energies are from the valence-band top, and states are counted down to −12 eV. A shell may have gaps between its marks, so its centre is a mean and needn't be a level. Weight in a distant band can pull a mark far out, and the centre too.", "The U lowers the filled states of the shell that it acts on and raises the empty ones, so these figures depend on its size.", "The shares of the highest filled and the lowest empty state are means over any states that are degenerate with them. Those within 0.3 eV can differ, since a flatter band nearby can outweigh that state.", "The rest of the states lies in shells that aren't named, such as most elements' outer s, or in no orbital, as between the atoms. Most metals' empty p shells aren't projected on, so their neighbours' counts and shares take in part of that weight.", "The empty d shell of Ca is projected on for the shares, and not for the counts.", "The d shell of Ca is wide enough to take in part of the neighbours' states, so its weight in the filled states can be too high.", "The remaining notes are on the crystal's structure and ground state.", "In our tests on oxides, the gap in r²SCAN with a U missed measured ones by 0.5 eV on average, and was about as often too wide as too narrow.", "r²SCAN+U can choose the wrong magnetic order, or give one to a crystal that really has none.", "With a U, an order of the d orbitals can distort a crystal far more than it really does."], "caution": "The crystal's structure or ground state is in some doubt; see the notes after the results.", "values": {"filled_shells": {"Mn 3d": {"electrons_per_atom": 4.9, "centre_eV": -3.92, "lower_mark_eV": -6.3, "upper_mark_eV": -1.1}, "Si 3p": {"electrons_per_atom": 0.9, "centre_eV": -5.72, "lower_mark_eV": -8.0, "upper_mark_eV": -2.7}, "O 2p": {"electrons_per_atom": 5.2, "centre_eV": -3.98, "lower_mark_eV": -7.3, "upper_mark_eV": -1.6}}, "shares_within_0.3_eV_of_the_valence_band_top_percent": {"O 2p": 54, "Mn 3d": 40, "Si 3p": 2, "the rest": 5}, "shares_within_0.3_eV_of_the_conduction_band_bottom_percent": {"Mn 3d": 59, "O 2p": 31, "Si 3p": 2, "the rest": 8}, "shares_of_the_highest_filled_state_percent": {"O 2p": 57, "Mn 3d": 37, "Si 3p": 1, "the rest": 4}, "shares_of_the_lowest_empty_state_percent": {"Mn 3d": 62, "O 2p": 27, "Si 3p": 2, "the rest": 10}}, "structure": {"cell": {"a": 6.763, "b": 7.333, "c": 9.179, "alpha": 102.04, "beta": 101.83, "gamma": 95.33}, "sites": [["Ca", "1a", 0, 0, 0], ["Ca", "1a", 0.002, 0.4996, 0.4997], ["Mn", "1a", 0.5767, 0.2062, 0.7963], ["Mn", "1a", 0.5775, 0.7065, 0.2982], ["Mn", "1a", 0.7794, 0.3522, 0.1401], ["Mn", "1a", 0.7804, 0.8522, 0.6395], ["Si", "1a", 0.0735, 0.737, 0.2396], ["Si", "1a", 0.0749, 0.2375, 0.7405], ["Si", "1a", 0.3101, 0.3167, 0.2074], ["Si", "1a", 0.3111, 0.8163, 0.7081], ["Si", "1a", 0.4882, 0.9674, 0.0495], ["Si", "1a", 0.4885, 0.4673, 0.5479], ["Si", "1a", 0.8925, 0.5745, 0.8908], ["Si", "1a", 0.8939, 0.075, 0.3923], ["O", "1a", 0.0184, 0.9544, 0.2806], ["O", "1a", 0.0201, 0.4551, 0.7808], ["O", "1a", 0.0443, 0.6987, 0.0522], ["O", "1a", 0.0473, 0.1983, 0.5532], ["O", "1a", 0.0793, 0.3118, 0.1182], ["O", "1a", 0.0804, 0.811, 0.619], ["O", "1a", 0.292, 0.7185, 0.3291], ["O", "1a", 0.2939, 0.2191, 0.8299], ["O", "1a", 0.3213, 0.3564, 0.3919], ["O", "1a", 0.3232, 0.8557, 0.8926], ["O", "1a", 0.3528, 0.0969, 0.1467], ["O", "1a", 0.355, 0.597, 0.6468], ["O", "1a", 0.4943, 0.9548, 0.6796], ["O", "1a", 0.4947, 0.4539, 0.1796], ["O", "1a", 0.5986, 0.8266, 0.137], ["O", "1a", 0.6016, 0.3273, 0.6342], ["O", "1a", 0.6584, 0.6105, 0.501], ["O", "1a", 0.6598, 0.1097, 0.0039], ["O", "1a", 0.7305, 0.4328, 0.9403], ["O", "1a", 0.7325, 0.9331, 0.4427], ["O", "1a", 0.8039, 0.2385, 0.3166], ["O", "1a", 0.8036, 0.7386, 0.8144], ["O", "1a", 0.8913, 0.5957, 0.2711], ["O", "1a", 0.8919, 0.097, 0.7719]], "relaxed_in": "r²SCAN+U (U = 1.7 eV on Mn)", "starting_structure": "a calculated one from the Alexandria database"}, "ground_state": {"method": "r²SCAN+U", "program": "our DFT code", "energy_above_hull_meV_per_atom": 51, "magnetic_order": "antiferromagnetic"}, "notes_on_the_results": {"notes": ["The remaining notes are on the crystal's structure and ground state.", "The crystal's relaxation began in space group C2 with 19 atoms in the primitive cell, and didn't keep that symmetry.", "The electrons with a U may settle in several states, and this is the lowest that a search found in this cell."]}, "run_times": {"this_property": ["Our DFT code, r²SCAN+U single point with density of states, 2 runs (76 atoms, 36 k-points, 240-point k-mesh for the density of states, spin-polarised): 44 min each on 16 vCPUs (AMD EPYC).", "Of these, the runs added for the analysis of the shells (methods run: r²SCAN+U) used 12 vCPU-hours.", "Of these, the runs added for the analysis of the band edges (methods run: r²SCAN+U) used 12 vCPU-hours.", "A calculation may also rest on runs that weren't added for it."]}}